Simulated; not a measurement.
{"fragment": "NH3", "formula": "H3N", "covered_by": "(Cp)*, 3 in the cell, or 1.9 a nm²", "abbreviations": {"Cp": "cyclopentadienyl, C5H5"}, "face": "Ir(111)", "about": "Part of a network of reactions for the thermal atomic layer deposition of Ir on itself. The slab was cut from the crystal at rev-vdW-DF2's lattice (a = 3.859 Å), and is 11.1 Å thick, with its lowest 67% of atoms held. In rev-vdW-DF2's tests of this slab with Cl, CO and an adatom, a finer k-mesh than the energies' moved an energy of adsorption by up to 0.02 eV (1.0%), a wider cell (where the site was the same) by 0.05 eV (2.3%), and more held layers by 0.06 eV (2.9%), where the percentages are of those energies' mean size.", "method": "Plane-wave PAW DFT in our DFT code. rev-vdW-DF2 made the structures and vibrations, from starts that learned potentials proposed, and r²SCAN+rVV10, optB88-vdW and RPBE are single points on those structures. optB88-vdW is close kin to rev-vdW-DF2, so their agreement shows little. RPBE has no dispersion, so it binds large fragments too weakly, to the slab and to each other. A star marks what is adsorbed. Energies are electronic, with no zero-point energy unless they say so. PET-MAD ran with D3 dispersion. The slab is Ir150, with its lowest 100 atoms held, in a cell of 1.61 nm² by 27.5 Å, with a dipole correction. Its k-mesh is 2×2 shifted for structures and 3×3 shifted for energies, which are extrapolated from a Gaussian smearing of 0.2 eV. Each energy had a search for lower electronic states. rev-vdW-DF2's also tested for a magnet, and the other methods have spin only where it found one. In a bond or a structure the slab's atoms are marked (s) and the layer's (l), and z is from the slab's highest atom under the layer alone. Atoms count as bonded within 1.22 times the sum of their covalent radii plus 0.1 Å, and hollows of different stacking aren't told apart. Wavenumbers are with the slab held still, so by the reduced mass the stretch of a bond to one of its atoms is too low, by up to about half where that atom is much the lighter. The layer is held still too, so the stretch of a heavy atom's bond to one of its light atoms can be several times too low. The layer's copies are spectators, and whatever the equation names is added to them. Every structure has that same count, which stay whole on the slab but are arranged anew, and its energy is taken against the layer alone, as its own search arranged it, which needn't be the lowest way. What is added can squeeze the spectators into the rest of a small cell, which can cost more than on a wide face at this coverage. Only a metal atom that is added, bare or in a complex, may bond to spectators, and not if one of its ligands is their like. Any other bond to one counts as another species, and so as another step. Whether such a layer would form, or last at a process's temperature, isn't tested here.", "the_layer_alone_in_rev-vdW-DF2": {"copies_by_their_bonds": {"C to 1 Ir (×5)": 3}}, "known_errors": ["Against 9 binding energies of H, O and small molecules on Ru, Rh and Ir, derived from measurements, the mean absolute error was 0.33 eV (29% of the mean size) in rev-vdW-DF2, 0.49 (43%) in r²SCAN+rVV10, 0.33 (29%) in optB88-vdW and 0.29 (25%) in RPBE. In rev-vdW-DF2, all of them were too strong. RPBE's error is mostly that of NH₃ and two alkanes, which it binds too weakly or not at all. In rev-vdW-DF2, 7 differences between them of over 0.2 eV (0.61 on average) were 25% off, and 100% had the right sign. So rev-vdW-DF2 missed our pass mark (0.2 eV and 25%, with differences under 50% off and 85% right in sign). Trends between faces are barely tested. No measured case had a halogen, a precursor or a large ligand, or was on Mo or a compound.", "That check is of clean faces. Among spectators only two values were checked, water's binding among O on Ru and CO's barrier to burning among O on Rh (with 0.44 of a layer, against the measured 0.5), and the mean absolute error was 0.18 eV (20% of the mean size) in rev-vdW-DF2, 0.33 (37%) in r²SCAN+rVV10, 0.18 (21%) in optB88-vdW and 0.27 (30%) in RPBE. These are too few for a pass.", "A lower arrangement may exist. A fragment that is no step's reactant has seldom had such a start.", "Of 161 random states and tops on covered faces, a search twice as long from another seed found one lower by over 0.1 eV for 29 (18%), by 1.12 eV at most, and only a higher one for 25. It found one for 1 of the 2 that had none.", "In 14 random cases with no spin in the narrower cells, VASP's r²SCAN+rVV10 gave the saddles' heights over their two ends within 0.008 eV of this program's on average (1.0% of their mean size), and 0.04 eV at worst."], "search": "The learned potential PET-MAD relaxed 69 starts, and then 32 changes to the lowest. Another learned potential relaxed the lowest again. DFT relaxed 5 of the proposed structures. The given state is from one that was taken from the path of a step.", "reaction": "NH3(g) → NH3*", "its_energy_eV": {"covered": {"rev-vdW-DF2": -0.97, "r²SCAN+rVV10": -1.13, "optB88-vdW": -0.95, "RPBE": -0.3, "range": "0.83 eV, 99% of their mean size (0.18 eV without RPBE)", "signs": "agree"}, "clean": {"rev-vdW-DF2": -1.3, "r²SCAN+rVV10": -1.48, "optB88-vdW": -1.28, "RPBE": -0.74}}, "rise_from_the_clean_face_eV": {"rev-vdW-DF2": 0.34, "r²SCAN+rVV10": 0.35, "optB88-vdW": 0.33, "RPBE": 0.44, "range": "0.11 eV, 30% of their mean size (0.02 eV without RPBE)", "signs": "agree"}, "in_rev-vdW-DF2": {"bonded": "N to 1 Ir", "bonded_on_the_clean_face": "N to 1 Ir", "bonds_to_the_slab_Å": {"N1–Ir(s)": [2.15]}, "own_bonds_Å": {"N1–H2": 1.02, "N1–H3": 1.02, "N1–H4": 1.02}, "bader_charge_e": 0.18, "bader_charges_e": {"N1": -0.98, "H2": 0.38, "H3": 0.39, "H4": 0.39}, "work_function_eV": {"the_layer_alone": 4.04, "with_it": 3.69}, "wavenumbers_cm-1": "53 129 131 381 673 674 1134 1563 1565 3291 3418 3421", "to_the_nearest_spectators_Å": ["H4–H(l) 3.64", "H3–H(l) 3.82", "H4–H(l) 3.92"], "structure_Å": "N1 0.00 0.00 2.04; H2 -0.51 0.82 2.38; H3 -0.47 -0.86 2.36; H4 0.97 0.02 2.39; Ir(s) 0.02 0.02 -0.11; H(l) 2.09 3.48 2.41; H(l) 1.60 -4.07 2.47; H(l) 4.69 1.24 2.40"}, "notes": ["Some of the clean face's values are from a cell of another width."], "run_times": ["a search for a fragment's layers with the learned potential PET-MAD (230 atoms): 4,885 s on 16 vCPUs (AMD EPYC).", "anneals by molecular dynamics, and relaxations with a learned potential, and not DFT (180 atoms): 146 s on one shared H100.", "relaxations with a learned potential, and not DFT, 2 runs (180 to 184 atoms): 1 to 2 s each on one shared H100.", "rev-vdW-DF2 relaxation of a slab in our DFT code, 9 runs (180 to 184 atoms): 152 to 1,082 s each on 16 vCPUs (AMD EPYC, Intel Xeon).", "a run of our DFT code that needed more memory, 3 runs (180 to 184 atoms): 338 to 474 s each on 16 vCPUs (AMD EPYC, Intel Xeon).", "rev-vdW-DF2 single point on a slab in our DFT code, with a search for lower electronic states, 3 runs (180 to 184 atoms): 725 to 957 s each on 32 vCPUs (AMD EPYC, Intel Xeon).", "a search for a fragment's poses with the learned potential PET-MAD (154 atoms): 183 s on 16 vCPUs (AMD EPYC).", "a search for a fragment's poses among spectators with the learned potential PET-MAD (184 atoms): 626 s on 16 vCPUs (Intel Xeon).", "r²SCAN+rVV10 single point on a slab in our DFT code, with a search for lower electronic states, 2 runs (180 to 184 atoms): 945 to 1,218 s each on 16 vCPUs (Intel Xeon).", "optB88-vdW single point on a slab in our DFT code, with a search for lower electronic states, 2 runs (180 to 184 atoms): 218 to 444 s each on 16 vCPUs (AMD EPYC, Intel Xeon).", "RPBE single point on a slab in our DFT code, with a search for lower electronic states, 2 runs (180 to 184 atoms): 534 to 559 s each on 16 vCPUs (Intel Xeon).", "rev-vdW-DF2 single point on a slab in our DFT code, with a search for lower electronic states (180 atoms): 213 s on 16 vCPUs (Intel Xeon).", "rev-vdW-DF2 force constants of an adsorbate by finite differences in our DFT code (184 atoms): 1,590 s on 16 vCPUs (Intel Xeon)."]}